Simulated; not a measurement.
{"formula": "Sr2YRhO6", "space_group": "P2_1/c", "property": "magnetic ground state among collinear orders", "method": {"name": "r²SCAN", "program": "dft", "known_error": "On oxides and halides that come out as metals without a U in our tests, it told rightly whether a magnet has a net moment or is an antiferromagnet in 25 of 44, and gave moments to 32 of 38 that have no magnetic order. Its competing phases and elements may have used any of our builds. Put on one zero, their energies agreed within 0.13 meV per atom in nine of ten, but about one magnetic run in fifty ended in another state."}, "notes": ["The moments are spins alone, and a site's is that within a sphere whose radius is about 0.4 of its atom's shortest bond. That holds only a third to three quarters of a 4d or 5d ion's spin.", "A label such as O1 counts that element's sites, in the structure's order.", "Without a U, r²SCAN can turn an insulating oxide or halide with moments into a metal.", "r²SCAN can give a metal moments that are too large, or that the real one lacks, and can choose the wrong order."], "caution": "Some of these results are doubtful; see the notes after them.", "structure": {"cell": {"a": 5.766, "b": 5.789, "c": 9.951, "beta": 124.95}, "sites": [["Sr", "4e", 0.2585, 0.0329, 0.7512], ["Y", "2a", 0, 0, 0], ["Rh", "2d", 0.5, 0, 0.5], ["O", "4e", 0.1967, 0.0145, 0.2661], ["O", "4e", 0.2684, 0.7011, 0.0361], ["O", "4e", 0.339, 0.23, 0.0376]], "relaxed_in": "r²SCAN", "starting_structure": "a calculated one from the Alexandria database"}, "values": {"magnetic_order": "ferromagnetic", "kind_of_order_is_decided_in_this_method": true, "net_moment_μB_per_formula_unit": 2.0, "magnetisation_T": 0.17, "site_moments_μB": {"Rh": 0.94, "O1": 0.13, "O2": 0.13, "O3": 0.12}, "spin_polarisation_at_fermi_level_percent": -100, "whole_band_gap_of_the_insulating_spin_eV": 2.88, "list_of_orders": [{"order": "parallel spins", "energy_meV_per_magnetic_atom": 0}, {"order": "spins opposed in 1/6 of the Rh–Rh pairs at 5.76 Å and 1/3 at 5.79 Å", "energy_meV_per_magnetic_atom": 22}, {"order": "spins opposed in 1/3 of the Rh–Rh pairs at 5.76 Å and 1/3 at 5.79 Å", "energy_meV_per_magnetic_atom": 34}, {"order": "spins opposed in 1/3 of the Rh–Rh pairs at 5.76 Å and 2/3 at 5.79 Å", "energy_meV_per_magnetic_atom": 39}, {"order": "spins opposed in all of the Rh–Rh pairs at 5.76 Å and none at 5.79 Å", "energy_meV_per_magnetic_atom": 46}]}, "ground_state": {"method": "r²SCAN", "program": "dft", "energy_above_hull_meV_per_atom": 0}, "notes_on_the_results": {"notes": ["By their coarse meshes of k-points, the list's energies can be several meV off.", "The polarisation is averaged over about 0.1 eV, and is negative since it favours the minority spin.", "This is the lowest state found from ten collinear starts. The list's distances and energies, per Rh, are from rougher runs with fewer k-points, on the structure relaxed from parallel spins. With the two compared states relaxed and with the full k-points, the best other state of short period (spins opposed in 2/3 of the pairs at 5.76 Å and 2/3 at 5.79 Å) lies 26 meV per Rh higher. An order that turns over less often, as with two layers up and two down, or unevenly, as with one spin in four, lies closer to parallel spins, at +18.9 meV per Rh with the full k-points, but isn't counted as the best other state. The list leaves out further states, from +44 up.", "It is a half-metal, with its gap in the majority spin.", "The ground state leaves out spin–orbit coupling, which is strong on Rh, and can change or remove the moments, and with them the order and any gap."]}}